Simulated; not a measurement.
{"formula": "Rb2CuCo3F12", "space_group": "P-1", "property": "orbital make-up of the electronic states", "method": {"name": "r²SCAN+U (U = 2.3 eV on Co), with Löwdin's projections of the states", "program": "our DFT code", "known_error": "In our tests on eleven compounds of Cr to Ni, VASP's U, which acts on other orbitals than our DFT code's, gave the d states 1 to 9 points more of the valence edge, in one made the lowest empty state another band's, and moved the d states' centre up by up to 0.4 eV and the anion's p down by up to 0.6 in the five where those were compared, while another choice of orbitals often changes a share by 10 to 60% of itself."}, "notes": ["Our DFT code projects the states on free atoms' orbitals, made orthogonal by Löwdin's method, and our own script averages over energy, so counts and shares are approximate.", "A shell's centre is the mean energy of the middle 80% of its filled states, over all its element's atoms, and its marks are the means around their 10% and 90% points. Its count includes its share of the bonds, so a formally empty shell has one too.", "What a shell has below the lowest energy that is counted, as in the 2s bands of N, O and F, is left out, so its count can be short.", "Energies are from the valence-band top, and states are counted down to −12 eV, or −17 for Rb 4p. A shell may have gaps between its marks, so its centre is a mean and needn't be a level. Weight in a distant band can pull a mark far out, and the centre too.", "The U lowers the filled states of the shell that it acts on and raises the empty ones, so these figures depend on its size.", "The shares of the highest filled and the lowest empty state are means over any states that are degenerate with them. Those within 0.3 eV can differ, since a flatter band nearby can outweigh that state.", "The rest of the states lies in shells that aren't named, such as most elements' outer s, or in no orbital, as between the atoms. Most metals' empty p shells aren't projected on, so their neighbours' counts and shares take in part of that weight.", "These states are calculated without spin–orbit coupling, which would split Rb 4p.", "The remaining notes are on the crystal's structure and ground state.", "r²SCAN+U can choose the wrong magnetic order, or give one to a crystal that really has none.", "With a U, an order of the d orbitals can distort a crystal far more than it really does."], "caution": "The crystal's structure or ground state is in some doubt; see the notes after the results.", "values": {"filled_shells": {"Rb 4p": {"electrons_per_atom": 6.0, "centre_eV": -9.59, "lower_mark_eV": -9.7, "upper_mark_eV": -9.5}, "Cu 3d": {"electrons_per_atom": 9.1, "centre_eV": -2.11, "lower_mark_eV": -5.2, "upper_mark_eV": -0.7}, "Co 3d": {"electrons_per_atom": 6.8, "centre_eV": -4.66, "lower_mark_eV": -8.0, "upper_mark_eV": -0.9}, "F 2p": {"electrons_per_atom": 5.7, "centre_eV": -4.14, "lower_mark_eV": -6.3, "upper_mark_eV": -2.4}}, "shares_within_0.3_eV_of_the_valence_band_top_percent": {"Co 3d": 59, "Cu 3d": 25, "F 2p": 14, "the rest": 1}, "shares_within_0.3_eV_of_the_conduction_band_bottom_percent": {"Co 3d": 86, "F 2p": 13, "the rest": 1}, "shares_of_the_highest_filled_state_percent": {"Cu 3d": 76, "F 2p": 21, "the rest": 3}, "shares_of_the_lowest_empty_state_percent": {"Co 3d": 87, "F 2p": 13, "the rest": 1}, "other_spins_edge_below_the_valence_band_top_eV": 0.06, "other_spins_edge_above_the_conduction_band_bottom_eV": 0.34, "top_and_bottom_have_opposite_spins": true}, "structure": {"cell": {"a": 7.115, "b": 7.145, "c": 7.318, "alpha": 90.74, "beta": 118.59, "gamma": 119.34}, "sites": [["Rb", "2i", 0.2517, 0.3714, 0.6333], ["Cu", "1a", 0, 0, 0], ["Co", "1c", 0, 0.5, 0], ["Co", "1d", 0.5, 0, 0], ["Co", "1f", 0.5, 0, 0.5], ["F", "2i", 0.1361, 0.3186, 0.0873], ["F", "2i", 0.2261, 0.683, 0.3073], ["F", "2i", 0.2393, 0.0749, 0.9239], ["F", "2i", 0.2596, 0.6625, 0.9466], ["F", "2i", 0.2835, 0.0932, 0.3553], ["F", "2i", 0.3558, 0.9193, 0.6781]], "relaxed_in": "r²SCAN+U (U = 2.3 eV on Co)", "starting_structure": "a calculated one from the Alexandria database"}, "ground_state": {"method": "r²SCAN+U", "program": "our DFT code", "energy_above_hull_meV_per_atom": 10, "magnetic_order": "ferrimagnetic", "kind_of_order_is_decided_in_this_method": false}, "notes_on_the_results": {"notes": ["The highest energy at which Rb 4p holds most of the states is −9.47 eV, and the next band begins 0.85 eV above that.", "The remaining notes are on the crystal's structure and ground state.", "The crystal's relaxation began in space group R-3m with 18 atoms in the primitive cell, and didn't keep that symmetry.", "Against the structure on which the magnetic orders were first compared, the lowest one's relaxation strains the crystal by up to 3.1% and shifts atoms by up to 0.24 Å.", "The magnetic order is in doubt, since the runs that ranked the orders may have filled the orbitals differently.", "The electrons with a U may settle in several states, and this is the lowest that a search found in this cell.", "The crystal has moments on Cu, which has no U, and in our tests on such compounds the gap in r²SCAN+U was typically a third of HSE06's."]}, "run_times": {"this_property": ["Our DFT code, r²SCAN+U single point with density of states (18 atoms, 150 k-points, 990-point k-mesh for the density of states, spin-polarised): 1.8 min on 16 vCPUs (AMD EPYC)."]}}